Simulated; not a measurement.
{"formula": "RbPaSe2", "space_group": "R-3m", "property": "band gap", "method": {"name": "HSE06, without phonons or spin–orbit coupling", "program": "dft", "known_error": "In our tests HSE06 left no gap in two magnets that are measured to have one of about 1 eV or more."}, "notes": ["The calculation keeps the crystal's symmetry, so it could miss a gap that needs orbitals or charges to order, or atoms to pair.", "The remaining notes are on the crystal's structure and ground state.", "Few compounds of Pa have been made, so a missing competing phase is likelier than usual.", "A partly filled 5f shell has several states in r²SCAN, and a calculation can end in one that is up to 0.1 eV per atom above the lowest, with another gap and another ranking of the magnetic orders.", "r²SCAN puts the filled 5f levels of protactinium too high and the empty ones too low, which can close a gap.", "r²SCAN+rVV10 can give a metal moments that are too large, or that the real one lacks, and can choose the wrong order."], "caution": "The crystal's structure or ground state is in some doubt; see the notes after the results.", "values": {"band_gap_eV": 0.0}, "structure": {"cell": {"a": 4.16, "c": 24.381}, "sites": [["Rb", "3a", 0, 0, 0], ["Pa", "3b", 0, 0, 0.5], ["Se", "6c", 0, 0, 0.2356]], "relaxed_in": "r²SCAN+rVV10", "starting_structure": "a calculated one from the Open Quantum Materials Database"}, "ground_state": {"method": "r²SCAN+rVV10", "program": "dft", "energy_above_hull_meV_per_atom": 33, "band_gap_eV": 0.0, "band_gap_with_spin_orbit_eV": 0.0, "magnetic_order": "antiferromagnetic"}, "notes_on_the_results": {"notes": ["The remaining notes are on the crystal's structure and ground state.", "The ground state's moments on protactinium are the spins alone, without the orbital moments that spin–orbit coupling brings. The real moments on protactinium, and their order, may be quite different, or they may vanish.", "A distortion to a lower symmetry strains the crystal by up to 1.7%, which is averaged out in the structure that is given.", "Spin–orbit coupling takes the ground state's density of states at the Fermi level from 0.43 to 0.55 per eV per atom."]}, "run_times": {"this_property": ["HSE06 single point with band energies (8 atoms, 98 k-points, bands at 6 k-points, spin-polarised): 8.9 min on 16 vCPUs (AMD EPYC).", "HSE06 single point with band energies, 3 runs (8 atoms, 98 k-points, bands at 6 k-points, spin-polarised): 6.2 to 35 min each on 32 vCPUs (Intel Xeon), summing to 56 min.", "PBEsol+U single point, 8 runs (8 atoms, 12 k-points, spin-polarised): 14 s to 3.4 min each on 4 vCPUs (Intel Xeon), summing to 8.4 min.", "PBEsol+U search for the lowest filling of the orbitals (8 atoms, 12 k-points, spin-polarised, light settings): 3.2 min on 4 vCPUs (Intel Xeon).", "Together these used 33 vCPU-hours."]}}